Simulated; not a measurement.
{"material": "amorphous Hf₃₉Y₂₃Ta₂₂Zr₁₆ oxide", "family": "amorphous high-κ oxides", "design": {"base": "Hf", "second": "Zr", "second_percent": 16, "third": "Ta", "third_percent": 22, "fourth": "Y", "fourth_percent": 23, "nitrogen": 0}, "nominal_atomic_percent": {"Hf": 13.02, "O": 66.61, "Ta": 7.35, "Y": 7.68, "Zr": 5.34}, "method": "One cell of this glass, which learned potentials quenched from the melt and DFT then relaxed. One cell's values scatter about the glass's. Springs kept the hot anions from pairing. So fast a quench leaves more disorder than a real glass has, and the composition may really crystallise or unmix. VASP then calculated the cells in r²SCAN+rVV10 at one k-point, without spin. A cell counts as relaxed if no force is over 0.15 eV/Å. A learned potential proposes how the ions follow a strain or a field, and directions in which it slides are pinned. That can leave one cell's modulus a fifth too high. The moduli are Voigt's averages, an upper bound. Neighbours are counted within 1.32 times the cation's usual distance to its three nearest anions, and their means are over the cations. The mean bond length averages each kind of bond's median. The formation energy is from the elements' crystals and molecules, whose runs had their own cutoff and k-meshes, with no correction. The electrons' responses are plain r²SCAN's. The spectrum is of independent electrons on a finer mesh, with the empty bands raised by HSE06's shift. Tauc's line is fitted where α is 30,000 to 200,000 per cm, and no gap is given where it ends well below the cells' lowest transitions. The index is at 633 nm, from ε∞ in a finite field, with that spectrum's dispersion.", "check_against_measurements": {"summary": "Against measurements on dense films and bulk glasses of oxides and oxynitrides, this method's mean error, and its root-mean-square error in a change, were: density 1% low and 5% (45 cases); Young's modulus 18% low and 21% (29 cases); index 1% high and 3% (34 cases); dielectric constant κ 3% low and 37% (76 cases); Tauc gap 13% low and 23% (31 cases, and 1 with no value). Over amorphous materials of all sorts, they were 1% high and 2% for 50 bond lengths, and 1% high and 13% for 53 coordination numbers. No formation energy or thermal conductivity was compared.", "properties": {"density": {"bar": "met", "least_change_taken_as_resolved": "12%"}, "Young's modulus": {"bar": "missed, with an error in a change of 21% (23% among films), against a bar of 11% and 64% for predicting no change", "least_change_taken_as_resolved": "26%"}, "refractive index": {"bar": "missed, with an error in a change of 4.1% among films, against a bar of 3.5% and 19% for predicting no change", "least_change_taken_as_resolved": "7%"}, "dielectric constant κ": {"bar": "missed, with an error in a change of 37% (45% among films), against a bar of 15% and 90% for predicting no change", "least_change_taken_as_resolved": "57%"}, "Tauc gap": {"bar": "missed, with an error in a change of 23%, against a bar of 9% and 39% for predicting no change", "least_change_taken_as_resolved": "26%"}, "mean bond length": {"bar": "missed, with an error in a change of 2.7% among films, against a bar of 2% and 22% for predicting no change", "least_change_taken_as_resolved": "4%"}, "mean coordination number": {"bar": "missed, with an error in a change of 13% (15% among films), against a bar of 10% and 69% for predicting no change", "least_change_taken_as_resolved": "17%"}}}, "atoms_in_the_cell": {"Hf": 13, "O": 68, "Ta": 8, "Y": 8, "Zr": 5}, "density_g_per_cm3": 7.353, "youngs_modulus_gpa": 105.006, "mean_coordination": 6.176, "mean_bond_length_angstrom": 2.12, "formation_energy_ev_per_atom": -3.567, "bulk_modulus_gpa": 97.37, "shear_modulus_gpa": 39.767, "failures": [], "structure_from_the_learned_potential": {"cubic_cell_side_angstrom": 11.107, "positions_angstrom": {"Hf": [[4.485, 4.781, 1.129], [6.218, 3.298, 4.042], [8.455, 10.257, 10.992], [1.737, 0.87, 9.417], [4.934, 7.824, 2.305], [10.965, 10.657, 3.77], [0.601, 8.884, 9.494], [5.763, 2.294, 7.128], [5.26, 9.746, 6.494], [9.598, 10.378, 7.548], [5.078, 2.437, 10.098], [2.464, 9.245, 4.989], [8.611, 2.25, 2.106]], "O": [[3.64, 5.3, 6.59], [3.257, 6.234, 1.964], [5.799, 0.411, 7.196], [10.044, 1.417, 3.589], [8.734, 4.58, 7.643], [10.344, 4.201, 9.642], [4.002, 1.441, 3.069], [0.963, 5.206, 3.76], [0.422, 10.747, 8.425], [3.243, 9.065, 3.151], [8.958, 2.88, 0.206], [6.651, 2.692, 2.119], [6.514, 9.183, 5.008], [5.966, 7.518, 6.859], [7.356, 2.826, 5.992], [3.597, 0.121, 1.029], [10.577, 5.9, 5.925], [1.029, 4.899, 0.685], [5.898, 9.633, 2.032], [7.345, 1.002, 4.056], [5.748, 6.733, 9.35], [8.342, 8.388, 0.986], [1.495, 0.06, 4.944], [8.348, 7.01, 9.162], [4.217, 3.203, 8.219], [4.742, 2.572, 5.383], [9.014, 0.181, 9.389], [9.508, 10.761, 5.338], [9.248, 5.854, 0.752], [4.714, 7.019, 4.22], [3.958, 10.8, 5.308], [5.03, 9.127, 8.466], [3.451, 8.643, 6.568], [3.715, 0.891, 9.426], [6.894, 9.322, 10.148], [2.027, 7.166, 4.884], [3.503, 5.383, 10.521], [0.341, 8.861, 4.724], [1.986, 10.117, 10.439], [10.392, 3.469, 2.152], [10.109, 3.124, 5.562], [10.329, 9.432, 10.954], [10.001, 9.482, 2.525], [2.057, 3.314, 5.523], [3.775, 2.793, 0.694], [1.605, 2.313, 8.07], [8.149, 0.301, 1.521], [5.788, 6.341, 1.207], [8.349, 3.477, 3.845], [3.815, 8.44, 0.568], [1.296, 1.773, 0.058], [11.035, 7.051, 10.469], [1.022, 8.029, 1.392], [1.261, 0.031, 2.236], [6.977, 7.501, 3.176], [10.219, 6.957, 2.943], [2.208, 7.641, 9.383], [10.525, 8.453, 7.923], [7.853, 9.409, 7.517], [9.092, 1.271, 7.117], [6.534, 5.083, 5.035], [6.74, 2.583, 8.869], [8.34, 6.787, 5.478], [1.76, 2.396, 3.157], [5.936, 0.828, 10.907], [5.92, 4.089, 10.913], [1.381, 5.139, 8.064], [4.684, 4.236, 3.127]], "Ta": [[0.184, 6.879, 4.504], [6.536, 7.122, 4.99], [6.915, 8.113, 8.613], [2.477, 1.595, 1.532], [10.384, 4.39, 0.402], [2.489, 3.88, 7.365], [8.804, 1.578, 5.223], [10.115, 7.775, 1.132]], "Y": [[4.682, 10.138, 10.324], [7.799, 9.502, 3.161], [7.168, 5.861, 10.777], [10.342, 6.078, 8.291], [8.894, 2.562, 8.954], [3.901, 6.98, 8.086], [3.234, 5.392, 4.362], [5.705, 0.667, 1.962]], "Zr": [[8.592, 4.774, 5.729], [0.224, 3.392, 3.97], [3.063, 1.466, 4.76], [2.123, 6.539, 0.115], [2.294, 9.562, 1.392]]}}, "structure_relaxed_by_dft": {"cubic_cell_side_angstrom": 11.08, "positions_angstrom": {"Hf": [[4.481, 4.765, 1.127], [6.197, 3.296, 4.037], [8.426, 10.232, 10.98], [1.74, 0.863, 9.381], [4.923, 7.798, 2.299], [10.929, 10.635, 3.755], [0.59, 8.875, 9.465], [5.76, 2.297, 7.113], [5.255, 9.719, 6.483], [9.559, 10.345, 7.511], [5.077, 2.426, 10.079], [2.448, 9.217, 4.989], [8.589, 2.256, 2.098]], "O": [[3.64, 5.281, 6.553], [3.254, 6.224, 1.966], [5.804, 0.413, 7.168], [10.018, 1.422, 3.584], [8.675, 4.58, 7.651], [10.344, 4.165, 9.602], [3.966, 1.413, 3.064], [0.916, 5.214, 3.753], [0.423, 10.72, 8.378], [3.224, 9.038, 3.15], [8.938, 2.872, 0.194], [6.633, 2.703, 2.113], [6.483, 9.163, 4.981], [5.977, 7.495, 6.843], [7.344, 2.83, 5.984], [3.593, 0.113, 1.022], [10.562, 5.843, 5.963], [1.065, 4.866, 0.687], [5.881, 9.61, 2.012], [7.282, 1.03, 4.05], [5.753, 6.699, 9.327], [8.306, 8.367, 0.968], [1.476, 0.067, 4.922], [8.353, 7.011, 9.159], [4.211, 3.203, 8.21], [4.732, 2.57, 5.37], [8.984, 0.153, 9.355], [9.44, 10.719, 5.288], [9.249, 5.827, 0.756], [4.702, 6.998, 4.208], [3.931, 10.771, 5.319], [5.014, 9.087, 8.445], [3.454, 8.595, 6.551], [3.718, 0.884, 9.395], [6.879, 9.308, 10.11], [1.99, 7.154, 4.89], [3.505, 5.363, 10.482], [0.317, 8.853, 4.725], [1.97, 10.103, 10.413], [10.371, 3.459, 2.146], [10.075, 3.108, 5.569], [10.295, 9.409, 10.922], [9.98, 9.463, 2.497], [2.037, 3.317, 5.509], [3.78, 2.781, 0.691], [1.617, 2.296, 8.02], [8.139, 0.308, 1.54], [5.785, 6.322, 1.207], [8.339, 3.469, 3.843], [3.801, 8.4, 0.558], [1.287, 1.791, 0.036], [11.009, 7.021, 10.44], [1.017, 8.016, 1.372], [1.248, 0.041, 2.213], [6.96, 7.49, 3.157], [10.18, 6.963, 2.942], [2.195, 7.635, 9.353], [10.48, 8.428, 7.897], [7.813, 9.388, 7.463], [9.06, 1.255, 7.098], [6.539, 5.076, 5.033], [6.729, 2.561, 8.853], [8.37, 6.793, 5.41], [1.765, 2.425, 3.135], [5.936, 0.816, 10.888], [5.922, 4.074, 10.897], [1.416, 5.147, 8.094], [4.665, 4.225, 3.124]], "Ta": [[0.139, 6.872, 4.53], [6.532, 7.096, 4.971], [6.909, 8.091, 8.589], [2.462, 1.592, 1.526], [10.391, 4.362, 0.394], [2.499, 3.883, 7.355], [8.767, 1.574, 5.21], [10.085, 7.75, 1.129]], "Y": [[4.674, 10.105, 10.3], [7.783, 9.489, 3.169], [7.171, 5.835, 10.757], [10.327, 6.059, 8.295], [8.882, 2.539, 8.943], [3.891, 6.952, 8.077], [3.2, 5.39, 4.329], [5.686, 0.671, 1.965]], "Zr": [[8.583, 4.761, 5.73], [0.224, 3.387, 3.975], [3.049, 1.465, 4.768], [2.126, 6.531, 0.102], [2.297, 9.54, 1.387]]}}, "run_times": ["melt and quench on the learned potential PET-MAD-S 1.6 (with VASP's single points, to correct its pressure), 6 runs (96 to 102 atoms): 4,889 to 6,079 s each on 4 vCPUs (AMD EPYC).", "r²SCAN+rVV10 relaxation in VASP, 6 runs (96 to 102 atoms): 326 to 1,006 s each on 16 vCPUs (AMD EPYC).", "r²SCAN response to a field in VASP, 4 runs (98 to 102 atoms): 1,701 to 3,411 s each on 16 vCPUs (AMD EPYC).", "r²SCAN+rVV10 force constants in VASP, 4 runs (98 to 102 atoms): 578 to 1,000 s each on 16 vCPUs (AMD EPYC).", "r²SCAN+rVV10 elastic constants in VASP, 6 runs (96 to 102 atoms): 1,036 to 1,556 s each on 16 vCPUs (AMD EPYC).", "HSE06 levels in VASP, 4 runs (98 to 102 atoms): 296 to 450 s each on 16 vCPUs (AMD EPYC).", "r²SCAN optical spectrum in VASP, 4 runs (98 to 102 atoms): 888 to 1,417 s each on 16 vCPUs (AMD EPYC)."]}